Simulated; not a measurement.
{"formula": "CaFeN3", "space_group": "Pmma", "property": "orbital make-up of the electronic states", "method": {"name": "r²SCAN, with Löwdin's projections of the states", "program": "our DFT code", "known_error": "In our tests on 61 crystals, our DFT code and VASP agreed within 0.05 eV on a centre and 1 point on a share nine times in ten, but another choice of orbitals often changes a share by 10 to 60% of itself, and typically moves a centre by 0.1 eV, or by 0.3 for an early metal's d and 0.7 for a metal's p."}, "notes": ["Our DFT code projects the states on free atoms' orbitals, made orthogonal by Löwdin's method, and our own script averages over energy, so counts and shares are approximate.", "A shell's centre is the mean energy of the middle 80% of its filled states, over all its element's atoms, and its marks are the means around their 10% and 90% points. Its count includes its share of the bonds, so a formally empty shell has one too.", "What a shell has below the lowest energy that is counted, as in the 2s bands of N, O and F, is left out, so its count can be short.", "Energies are from the Fermi level, and states are counted down to −12 eV. A shell may have gaps between its marks, so its centre is a mean and needn't be a level. Weight in a distant band can pull a mark far out, and the centre too.", "Densities of states are of both spins, and are converged to about 5%, except beside narrow peaks and in dips. Those at the Fermi level are averaged over about 0.1 eV, so beside a steep edge they take in its tail.", "The rest of the states lies in shells that aren't named, such as most elements' outer s, or in no orbital, as between the atoms. Most metals' empty p shells aren't projected on, so their neighbours' counts and shares take in part of that weight.", "The empty d shell of Ca is projected on for the shares, and not for the counts.", "The d shell of Ca is wide enough to take in part of the neighbours' states, so its weight at the Fermi level can be too high.", "The remaining notes are on the crystal's structure and ground state.", "r²SCAN can give a metal moments that are too large, or that the real one lacks, and can choose the wrong order."], "caution": "The crystal's structure or ground state is in some doubt; see the notes after the results.", "values": {"filled_shells": {"Fe 3d": {"electrons_per_atom": 6.4, "centre_eV": -3.05, "lower_mark_eV": -5.7, "upper_mark_eV": -1.1}, "N 2p": {"electrons_per_atom": 3.7, "centre_eV": -5.61, "lower_mark_eV": -8.7, "upper_mark_eV": -1.3}}, "states_at_the_fermi_level_per_eV_per_atom": 0.2, "mean_states_per_eV_per_atom_in_ranges_from_the_fermi_level": {"−1.5 to 0 eV": 0.39, "−0.3 to 0 eV": 0.2, "0 to 0.3 eV": 0.15, "0 to 1.5 eV": 0.3}, "shares_at_the_fermi_level_percent": {"N 2p": 66, "Fe 3d": 21, "Ca 3d": 6, "the rest": 6}, "states_at_the_fermi_level_per_eV_per_atom_of_its_element": {"Ca 3d": 0.063, "Fe 3d": 0.21, "N 2p": 0.22}}, "structure": {"cell": {"a": 5.735, "b": 6.698, "c": 7.168}, "sites": [["Ca", "2e", 0.25, 0, 0.1656], ["Ca", "2f", 0.25, 0.5, 0.1878], ["Fe", "4k", 0.25, 0.2831, 0.845], ["N", "4g", 0, 0.2547, 0], ["N", "4k", 0.25, 0.2388, 0.4351], ["N", "4k", 0.25, 0.2581, 0.5958]], "relaxed_in": "r²SCAN", "starting_structure": "a calculated one from the Alexandria database"}, "ground_state": {"method": "r²SCAN", "program": "our DFT code", "energy_above_hull_meV_per_atom": 88, "magnetic_order": "antiferromagnetic"}, "notes_on_the_results": {"notes": ["Within 1.5 eV of the Fermi level the density of states, per eV and atom and averaged over about 0.1 eV, is highest (0.83) at the lower end of that range. Within 1.5 eV of the Fermi level it is lowest (0.13) at +0.15 eV.", "The remaining notes are on the crystal's structure and ground state.", "The crystal's relaxation began in space group Pmma with 10 atoms in the primitive cell, and didn't keep that symmetry.", "Without a U, r²SCAN may turn an insulating nitride with moments into a metal: in our tests HSE06 opened a gap of over 0.3 eV in 12 of 40 such metals."]}, "run_times": {"this_property": ["Our DFT code, r²SCAN single point with density of states, 2 runs (40 atoms, 96 k-points, 588-point k-mesh for the density of states, spin-polarised): 3.0 to 3.2 min each on 16 vCPUs (AMD EPYC).", "Of these, the runs added for the analysis of the shells (methods run: r²SCAN) used 47 vCPU-minutes.", "Of these, the runs added for the analysis of the Fermi level (methods run: r²SCAN) used 51 vCPU-minutes.", "A calculation may also rest on runs that weren't added for it."]}}